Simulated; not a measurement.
{"formula": "YSi3", "space_group": "Cmcm", "property": "Bader charges", "method": {"name": "r²SCAN, with Bader's analysis of the density", "program": "our DFT code", "known_error": "In our tests on over 100 crystals, our DFT code's and VASP's mean charges of an element differed by 0.01 e in the median, and by about 0.3 e at most, in perchlorates, where our DFT code's match a calculation with all the electrons."}, "notes": ["Sites are numbered by element in the order of the structure's list, and are given only where an element's atoms differ by 0.05 e or more.", "A Bader charge is not an oxidation state: in a salt it's usually smaller, and in an alloy it also counts how the atoms share the space.", "Our own script averages the atoms' charges, and gives any maximum of the density on a bond between two like atoms of a non-metal or metalloid to those atoms.", "Electrons between the atoms, as in an electride, count as an atom's unless the density has a maximum there."], "structure": {"cell": {"a": 3.842, "b": 21.018, "c": 3.772}, "sites": [["Y", "4c", 0, 0.0859, 0.25], ["Si", "4c", 0, 0.4668, 0.25], ["Si", "4c", 0, 0.6933, 0.25], ["Si", "4c", 0, 0.8053, 0.25]], "relaxed_in": "r²SCAN", "starting_structure": "a calculated one from the Alexandria database"}, "values": {"mean_charges_e": {"Y": 1.59, "Si": -0.53}, "charges_of_unlike_sites_e": {"Si1": -0.97, "Si2": -0.31, "Si3": -0.3}, "mean_basin_volumes_Å3": {"Y": 15.0, "Si": 20.4}}, "ground_state": {"method": "r²SCAN", "program": "our DFT code", "energy_above_hull_meV_per_atom": 142, "magnetic_order": "none"}, "run_times": {"this_property": ["Our DFT code, r²SCAN single point with Bader charges (8 atoms, 640 k-points): 15 s on 4 vCPUs (AMD EPYC)."]}}